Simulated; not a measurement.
{"formula": "SmBiW2O9", "space_group": "Pnma", "property": "a calculation that gave no result", "of": "the paramagnet's gap, local moments and mass enhancement, from its d electrons' repulsion", "method": {"name": "DFT+DMFT, starting from the crystal as relaxed in r²SCAN", "program": "Quantum ESPRESSO 7.5", "settings": {"double_counting": "following", "kelvin": 600, "anion_u": true}, "in_general": "Dynamical mean-field theory solves open d shells' density–density repulsion by quantum Monte Carlo, without magnetic order, spin–orbit coupling or correlations between atoms. It starts from DFT, with a fixed U lowering anions' p levels. U is from linear response (±0.5 eV), and J 70% of the atom's. Gaps are mostly within 1 eV of measurement (Fe₂O₃'s is nearly doubled), γ within about threefold. Some Mott insulators stay metallic. Its bands are r²SCAN's, or PBEsol's if that loop fails, lets a d count run away or loses a high spin. In our tests its gaps on r²SCAN's and PBEsol's bands differed by up to about 0.8 eV, either way. On r²SCAN's its γ was lower in 9 of 10 metals, typically by 15%, and so further below measurement in 8. On r²SCAN's bands over a third of the high-spin oxides of Mn, Fe and Co didn't settle, and so got no values. On PBEsol's, the fluoride MnF₂'s gap is 2 to 4 eV too narrow. Quantum ESPRESSO gives the bands and U. TRIQS gives the orbitals and lattice sums, and w2dynamics the Monte Carlo, which TRIQS repeats. Our own scripts run the loop, fit the self-energy, and derive gaps, masses and γ.", "caveats": ["Our PAW files hold the 4f electrons of Sm in the core, as those of a trivalent ion, so its 4f moments and levels are left out unless a method treats that shell by name."]}, "notes": ["Its times may leave out other runs that it had begun."], "structure": {"cell": {"a": 32.444, "b": 5.67, "c": 4.005}, "sites": [["Sm", "4c", 0.167, 0.25, 0.2313], ["Bi", "4c", 0.0273, 0.25, 0.8032], ["W", "4c", 0.2938, 0.25, 0.2962], ["W", "4c", 0.422, 0.25, 0.7955], ["O", "4c", 0.24, 0.25, 0.2226], ["O", "4c", 0.2978, 0.25, 0.7402], ["O", "4c", 0.4277, 0.25, 0.2397], ["O", "8d", 0.0284, 0.5228, 0.2332], ["O", "8d", 0.1114, 0.5041, 0.2325], ["O", "8d", 0.1789, 0.0237, 0.7271]], "relaxed_in": "r²SCAN", "starting_structure": "a measured one from the Crystallography Open Database"}, "notes_on_the_results": {"notes": ["In PBEsol without spin, the d shells of W1 and W2 have under 0.25 states in the nearest 1.5 eV of the filled bands or of the empty ones. That is this method's cut-off, so it finds no open shell to correlate."]}, "run_times": {"this_calculation": ["Quantum ESPRESSO, PBEsol ground state with its orbital projections (52 atoms): 4.2 min on 16 vCPUs (AMD EPYC)."]}}